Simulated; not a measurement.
{"formula": "Sc7Ni2S2", "space_group": "Imm2", "property": "a calculation that gave no result", "of": {"calculation": "the spins' linear response", "settings": {"transition": "Curie", "functional": "r2SCAN"}}, "method": {"name": "the spins' linear response, for the crystal as relaxed in r²SCAN", "program": "dft"}, "caution": "The crystal's structure or ground state is in some doubt; see the notes after the results.", "structure": {"cell": {"a": 3.526, "b": 13.664, "c": 8.539}, "sites": [["Sc", "2a", 0, 0, 0], ["Sc", "4d", 0, 0.1203, 0.4007], ["Sc", "4d", 0, 0.3163, 0.6117], ["Sc", "4d", 0, 0.3662, 0.2486], ["Ni", "4d", 0, 0.2381, 0.9162], ["S", "2a", 0, 0, 0.6489], ["S", "2b", 0, 0.5, 0.7451]], "relaxed_in": "r²SCAN", "starting_structure": "a calculated one, made by putting other elements into a structure from the Materials Project or the Crystallography Open Database and relaxing it with the learned potential PET-OMat"}, "ground_state": {"method": "r²SCAN", "program": "dft", "energy_above_hull_meV_per_atom": 1, "magnetic_order": "ferromagnetic", "kind_of_order_is_decided_in_this_method": false}, "notes_on_the_results": {"notes": ["The calculation in r²SCAN gave no ordering temperature. In this calculation the moments die, so there is nothing to couple.", "The remaining notes are on the crystal's structure and ground state.", "The magnetic order is undecided, since the lowest states are too close to rank with confidence. DFT often gives a metal weak moments that the real one lacks, so this one's may not be real."]}, "run_times": {"this_calculation": ["r²SCAN single point (11 atoms, 80 k-points, spin-polarised, light settings): 25 s on 4 vCPUs (AMD EPYC)."]}}